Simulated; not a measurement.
{"material": "amorphous Si₇₀N₃₀ at 2.581 g/cm³", "family": "covalent amorphous films", "design": {"base": "Si", "second": "N", "second_percent": 30, "third": null, "third_percent": 0, "fourth": null, "fourth_percent": 0, "packing": 99}, "nominal_atomic_percent": {"N": 30.0, "Si": 70.0}, "method": "Learned potentials (NEPs) cooled 6 melts of about 100 atoms (starting temperature 3000 to 3500 K) at 5.4 to 84 K/ps, at the design's density. Of several coolings of each, the amorphous one of lowest energy was annealed by the learned potential PET-MAD. The amorphous ones were 6 from NEP89. r²SCAN+rVV10 then relaxed each glass's atoms at 0 K. Springs hindered gas molecules from forming while it was hot, and where there is Si they also hinder any O from bonding to C or H. The density is an input. So fast a quench leaves far more dangling bonds than a real film has, and the composition may really crystallise or unmix. VASP then calculated the cells in r²SCAN+rVV10 at one k-point, without spin. A cell counts as relaxed if no force is over 0.15 eV/Å. A learned potential proposes how the ions follow a strain or a field, and directions in which it slides are pinned. That can leave one cell's modulus a fifth too high. The moduli are Voigt's averages, an upper bound. Neighbours are counted within 0.4 Å of the sum of their covalent radii but not across four-membered rings, and their means are over the atoms other than hydrogen. The mean bond length averages each kind of bond's median, and leaves out bonds to hydrogen. The formation energy is from the elements' crystals and molecules, whose runs had their own cutoff and k-meshes, with no correction. The electrons' responses are plain r²SCAN's. The spectrum is of independent electrons on a finer mesh, with the empty bands raised by HSE06's shift. The index is at 633 nm, from ε∞ in a finite field, with that spectrum's dispersion. A defect's absorption can pull a cell's index below √ε∞.", "check_against_measurements": {"summary": "Against measurements on deposited films, at their measured densities, this method's mean error, and its root-mean-square error in a change, were: Young's modulus 15% high and 31% (9 cases, and 4 with no value); index 31% high and 76% (10 cases, and 7 with no value); dielectric constant κ 4% low and 23% (13 cases, and 1 with no value). Over amorphous materials of all sorts, they were 1% high and 2% for 50 bond lengths, and 1% high and 13% for 53 coordination numbers. The index did no better than predicting no change. No formation energy or thermal conductivity was compared.", "properties": {"Young's modulus": {"bar": "missed, with an error in a change of 31%, against a bar of 22% and 143% for predicting no change", "least_change_taken_as_resolved": "37%"}, "dielectric constant κ": {"bar": "missed, with an error in a change of 23%, against a bar of 15% and 40% for predicting no change", "least_change_taken_as_resolved": "27%"}, "mean bond length": {"bar": "missed, with an error in a change of 2.7% among films, against a bar of 2% and 22% for predicting no change", "least_change_taken_as_resolved": "4%"}, "mean coordination number": {"bar": "missed, with an error in a change of 13% (15% among films), against a bar of 10% and 69% for predicting no change", "least_change_taken_as_resolved": "17%"}}, "failed": {"refractive index": "an error in a change of 76%, against a bar of 3.5% and 18% for predicting no change"}}, "density_g_per_cm3": {"mean": 2.581, "standard_error": 0.0, "cells": 6}, "youngs_modulus_gpa": {"mean": 159.605, "standard_error": 1.639, "cells": 6}, "mean_coordination": {"mean": 3.7, "standard_error": 0.014, "cells": 6}, "mean_bond_length_angstrom": {"mean": 2.073, "standard_error": 0.003, "cells": 6}, "formation_energy_ev_per_atom": {"mean": -0.363, "standard_error": 0.008, "cells": 6}, "pressure_gpa": {"mean": -1.758, "standard_error": 0.466, "cells": 6}, "reuss_lower_bound_on_youngs_modulus_gpa": 156.122, "neighbours": {"N": {"Si": {"number": 3.022, "median_distance_angstrom": 1.76}}, "Si": {"N": {"number": 1.295, "median_distance_angstrom": 1.76}, "Si": {"number": 2.695, "median_distance_angstrom": 2.375}}}, "notes_on_the_results": {"remarks": ["Cell 1 gave no response to a field. Its gap in r²SCAN is under 0.25 eV, which is too narrow for a finite field.", "Cell 2 gave no response to a field. The electrons didn't reach self-consistency.", "Cell 4 gave no response to a field. Its ε∞ was very uneven or far too large, as a level in the gap can make it, and is left out.", "HSE06's highest filled and lowest empty levels at Γ, which may be a defect's, lie 0.26, 0.48, 0.85, 0.67 eV apart in the cells. It puts the six levels on each side of the gap 0.37 eV further apart, on average, than r²SCAN does."]}, "run_times": ["melt and quenches on learned NEPs in LAMMPS, and an anneal on PET-MAD-S 1.6, 6 runs (100 atoms): 3,439 to 4,794 s each on 4 vCPUs (AMD EPYC).", "r²SCAN+rVV10 relaxation in VASP, 6 runs (100 atoms): 400 to 942 s each on 16 vCPUs (AMD EPYC, Intel Xeon).", "r²SCAN response to a field in VASP, with no result, 2 runs: 98 to 5,047 s each on 16 vCPUs (AMD EPYC).", "r²SCAN+rVV10 elastic constants in VASP, 6 runs (100 atoms): 523 to 1,063 s each on 16 vCPUs (AMD EPYC, Intel Xeon).", "HSE06 levels in VASP, 4 runs (100 atoms): 92 to 180 s each on 16 vCPUs (AMD EPYC, Intel Xeon).", "r²SCAN optical spectrum in VASP, 4 runs (100 atoms): 434 to 617 s each on 16 vCPUs (AMD EPYC, Intel Xeon).", "r²SCAN response to a field in VASP, 2 runs (100 atoms): 1,940 to 2,856 s each on 16 vCPUs (AMD EPYC).", "r²SCAN+rVV10 force constants in VASP, 2 runs (100 atoms): 520 to 660 s each on 16 vCPUs (AMD EPYC).", "a step, with no result: 9,514 s on 16 vCPUs (AMD EPYC)."]}